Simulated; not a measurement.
{"step": "SiN(C(CH3)(NCH3))(CH3)* → Me-amd* + Si*", "abbreviations": {"Me-amd": "N,N'-dimethylacetamidinate, C4H9N2"}, "face": "CoSi₂(111)", "about": "Part of a network of reactions for the thermal atomic layer deposition of CoSi2 on itself. The slab was cut from the crystal at rev-vdW-DF2's lattice (a = 5.349 Å), and is 10.7 Å thick, with its lowest 50% of atoms held and Si outermost. In rev-vdW-DF2 it had the lowest surface energy of 18 endings of 9 low-index faces that aren't polar, each in its smallest cell, at chemical potentials midway between those of the film's equilibria with its two neighbouring solids. In rev-vdW-DF2's tests of this slab with Cl, CO and an adatom, a finer k-mesh than the energies' moved an energy of adsorption by up to 0.02 eV (1.6%), a wider cell (where the site was the same) by 0.01 eV (1.2%), and more held layers by 0.09 eV (7.5%), where the percentages are of those energies' mean size.", "method": "Plane-wave PAW DFT in our DFT code. rev-vdW-DF2 made the structures and vibrations, from starts that learned potentials proposed, and r²SCAN+rVV10, optB88-vdW and RPBE are single points on those structures. optB88-vdW is close kin to rev-vdW-DF2, so their agreement shows little, and RPBE has no dispersion, so it binds large fragments too weakly. A star marks what is adsorbed. Each fragment is alone in its cell on a clean face, where a film that grows is crowded and rough. Energies are electronic, with no zero-point energy unless they say so. The slab is Co36Si72, with its lowest 54 atoms held, in a cell of 1.12 nm² by 30 Å, with a dipole correction. Its k-mesh is 2×2 shifted for structures and 3×3 shifted for energies, which are extrapolated from a Gaussian smearing of 0.2 eV. Each energy had a search for lower electronic states. rev-vdW-DF2's also tested for a magnet, and the other methods have spin only where it found one. Wavenumbers are with the slab held still, so by the reduced mass the stretch of a bond to one of its atoms is too low, by up to about half where that atom is much the lighter. Reactants and products are each at their lowest found, and apart, from runs that aren't among those timed here. Atoms count as bonded within 1.22 times the sum of their covalent radii plus 0.1 Å, and hollows of different stacking aren't told apart.", "search": "The learned potential PET-MAD began 18 scans and 40 guesses with the bonds half made, and refined the lowest, which it also tried at 24 other places. Another learned potential climbed from 32 copies of the lowest tops. DFT tried 4 of the lowest paths, and a lower one may exist. Moves between sites and conformers are taken to be faster than the step. One calculator jumped between all these structures, which is the likely cause of any warning on its trajectory's energy.", "known_errors": ["Against 15 barriers of small molecules on Ru, Rh, Ir and NiAl, derived from measurements (three are those of functionals that match molecular beams, one of them RPBE), the mean absolute error was 0.41 eV (46% of the mean size) in rev-vdW-DF2, 0.50 (55%) in r²SCAN+rVV10, 0.35 (39%) in optB88-vdW and 0.16 (18%) in RPBE. On average rev-vdW-DF2 put the 7 from the gas 0.56 eV (77%) too low, the 5 splittings on the surface 0.29 eV (31%) too low and the 3 recombinations 0.28 eV (22%) too high. In rev-vdW-DF2, 29 differences between them of over 0.2 eV (0.87 on average) were 58% off, and 86% had the right sign. So rev-vdW-DF2 missed our pass mark (0.2 eV and 25%, with differences under 50% off and 85% right in sign). RPBE met it. Trends between faces are barely tested. No measured case had a halogen, a precursor or a large ligand, or was on Mo or a silicide.", "A random 162 steps were searched again on PET-MAD alone, about three times as hard and from another seed. In rev-vdW-DF2 its top was over 0.1 eV lower (about 14% of a typical barrier) in 24, and that much higher in 11. Only 10 of the lower ones were converged saddles that lead to the products, and those were at most 0.5 eV lower.", "As a test of the program alone, VASP made r²SCAN+rVV10 single points on the same structures for 1099 steps of smaller fragments without spin. Its barriers differed from our DFT code's by a mean 0.004 eV (0.6% of their mean size), and by at most 0.03."], "outcome": "The top is a saddle that was converged on DFT's forces, with a negative curvature along its mode. DFT relaxations from its two sides gave the structures before and after it. Those could stop at 0.05 eV/Å, so either may be a shelf and no true minimum.", "top_above_the_reactants_eV": {"rev-vdW-DF2": 1.69, "r²SCAN+rVV10": 2.1, "optB88-vdW": 1.6, "RPBE": 1.84, "range": "0.50 eV, 28% of their mean size (0.50 eV without RPBE)"}, "reaction_energy_eV": {"rev-vdW-DF2": 0.47, "r²SCAN+rVV10": 0.55, "optB88-vdW": 0.47, "RPBE": 0.79, "range": "0.32 eV, 56% of their mean size (0.08 eV without RPBE)", "signs": "agree"}, "rates": {"about": "By transition-state theory, at kT/h over the highest in free energy of the top and the two sides, with no tunnelling, diffusion or count of equivalent paths. Where two fragments meet, a constant is per site, and is to be multiplied by both coverages. The adsorbate's atoms vibrate harmonically on a rigid slab, with imaginary modes and those under 50 cm⁻¹ raised to that, which understates the entropy of what is loosely bound.", "°C": [200, 300, 400], "forward": {"rev-vdW-DF2_zero_point_change_to_the_top_eV": -0.1, "rev-vdW-DF2_prefactor_over_the_top_at_300_°C_per_s": "5.4e+13", "log10_rate_constant_per_s": {"rev-vdW-DF2": [-3.3, -0.2, 1.9], "r²SCAN+rVV10": [-7.7, -3.8, -1.2], "optB88-vdW": [-2.3, 0.6, 2.6], "RPBE": [-4.9, -1.5, 0.8], "range": [5.4, 4.4, 3.8], "range_without_RPBE": [5.4, 4.4, 3.8]}}, "backward": {"rev-vdW-DF2_zero_point_change_to_the_top_eV": -0.07, "rev-vdW-DF2_prefactor_over_the_top_at_300_°C_per_s": "3.3e+13", "log10_rate_constant_per_s": {"rev-vdW-DF2": [1.1, 3.3, 4.9], "r²SCAN+rVV10": [-2.4, 0.5, 2.5], "optB88-vdW": [2.1, 4.1, 5.6], "RPBE": [2.9, 4.8, 6.2], "range": [5.3, 4.3, 3.7], "range_without_RPBE": [4.5, 3.6, 3.1]}}}, "in_rev-vdW-DF2": {"apart": {"SiN(C(CH3)(NCH3))(CH3)*": "N to 1 Si; Si to 3 Co and 4 Si", "Me-amd*": "N to 1 Co; N to 1 Si", "Si*": "Si to 3 Co and 4 Si"}, "along_the_path": {"before": {"eV_against_the_top_on_the_structures_mesh": -1.66, "parting_N11–Si16_Å": 1.81, "bonded": "N to 1 Si; Si to 3 Co and 4 Si"}, "top": {"eV_against_the_top_on_the_structures_mesh": 0.0, "parting_N11–Si16_Å": 2.85, "bonded": "N to 1 Si; Si to 3 Co and 4 Si"}, "after": {"eV_against_the_top_on_the_structures_mesh": -0.83, "parting_N11–Si16_Å": 4.09, "bonded": "N to 1 Si (×2); Si to 3 Co and 4 Si"}}, "at_the_top": {"bonds_to_the_slab_Å": {"N5–Si(s)": [1.81], "Si16–Si(s)": [2.45, 2.57, 2.62, 2.74], "Si16–Co(s)": [2.65, 2.76, 2.81]}, "own_bonds_Å": {"C1–N5": 1.46, "N5–C6": 1.38, "C6–C7": 1.51, "C6–N11": 1.29, "N11–C12": 1.45}, "bader_charge_e": -0.42, "bader_charges_e": {"C1": 0.33, "N5": -1.41, "C6": 1.03, "C7": 0.01, "N11": -1.14, "C12": 0.35, "Si16": 0.29}, "work_function_eV": {"clean": 5.15, "with_it": 4.11}, "d_band_centre_of_the_bonded_atoms_when_clean_eV": -1.26, "largest_move_of_a_slab_atom_Å": 0.38, "wavenumbers_cm-1": "89i 19 51 77 102 110 126 141 170 182 200 218 244 270 312 365 516 535 609 802 944 999 1030 1060 1084 1105 1118 1168 1295 1346 1383 1403 1415 1425 1432 1436 1445 1449 1577 2880 2886 2929 2947 2961 2979 2995 3013 3048", "structure_Å": "C1 0.00 0.00 2.63; H2 -0.18 0.34 3.66; H3 0.09 -1.10 2.62; H4 -0.89 0.26 2.03; N5 1.16 0.67 2.07; C6 2.27 0.89 2.87; C7 2.44 0.04 4.10; H8 1.94 -0.93 4.01; H9 3.51 -0.14 4.29; H10 2.03 0.54 4.99; N11 3.09 1.83 2.52; C12 4.28 2.11 3.29; H13 4.05 2.37 4.34; H14 4.79 2.97 2.84; H15 4.99 1.27 3.30; Si16 1.26 3.54 1.17; Si(s) 1.17 1.07 0.30; Si(s) 1.16 3.56 -1.57; Co(s) -0.56 2.41 -0.56; Co(s) 2.89 2.41 -0.58; Co(s) 1.17 5.67 -0.66; Si(s) 3.11 4.65 -0.01; Si(s) -0.76 4.64 0.02"}}, "run_times": ["a search for a fragment's poses with the learned potential PET-MAD (124 atoms): 1,410 s on 16 vCPUs (AMD EPYC).", "a search for a step's saddles with the learned potential PET-MAD (124 atoms): 2,297 s on 16 vCPUs (AMD EPYC).", "rev-vdW-DF2 search for a saddle and its ends in our DFT code, with the learned potential PET-MAD choosing the steps, 2 runs (124 atoms): 936 to 1,044 s each on 16 vCPUs (AMD EPYC).", "rev-vdW-DF2 relaxation of a slab in our DFT code (108 atoms): 32 s on 16 vCPUs (AMD EPYC).", "rev-vdW-DF2 single point on a slab in our DFT code, with a search for lower electronic states, 3 runs (108 to 124 atoms): 27 to 556 s each on 16 vCPUs (AMD EPYC).", "r²SCAN+rVV10 single point on a slab in our DFT code, with a search for lower electronic states, 2 runs (108 to 124 atoms): 159 to 275 s each on 16 vCPUs (AMD EPYC).", "optB88-vdW single point on a slab in our DFT code, with a search for lower electronic states, 2 runs (108 to 124 atoms): 43 to 50 s each on 16 vCPUs (AMD EPYC).", "RPBE single point on a slab in our DFT code, with a search for lower electronic states, 2 runs (108 to 124 atoms): 38 to 39 s each on 16 vCPUs (AMD EPYC).", "searches for saddles and their ends with a learned potential, and not DFT (124 atoms): 36 s on one shared H100.", "rev-vdW-DF2 force constants of an adsorbate by finite differences in our DFT code, 3 runs (124 atoms): 598 to 865 s each on 16 vCPUs (AMD EPYC, Intel Xeon)."]}